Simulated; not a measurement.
{"formula": "VO(H2PO4)2", "space_group": "P4/ncc", "property": "relaxed structure and formation energy", "method": {"name": "r²SCAN+U (U = 1 eV on V)", "program": "dft", "known_error": "On oxides and halides with a U in our tests, it missed measured formation enthalpies by 0.03 eV per atom and volumes by 1% on average. Its competing phases and elements may have used any of our builds. Put on one zero, their energies agreed within 0.13 meV per atom in nine of ten, but about one magnetic run in fifty ended in another state."}, "notes": ["The hull is built from a list of measured and predicted phases of these elements, in the same method. Most of those were relaxed by a learned potential and then loosely by DFT, which in a few left the potential's cell as it was.", "The energies of the metals with a U, and of O₂, F₂ and Cl₂, each have a shift that is fitted to measured formation enthalpies.", "The formation energy leaves out zero-point energy, which matters with so much hydrogen.", "A label such as O1 counts that element's sites, in the structure's order.", "The formation energy is relative to V's fitted energy, H₂ molecules, black P (measured enthalpies usually start from red P or else from white P, which lies higher) and O₂'s fitted energy.", "Our list of phases has no other structure of this formula, so none was compared.", "In our tests on six oxides and oxyhalides of Ti or V with one d electron, the gap in r²SCAN with a U was 0.1 to 0.7 eV too narrow in three, but about 0.8 too wide in the three whose measured gaps are only 0.1 to 0.2 eV.", "r²SCAN+U can choose the wrong magnetic order, or give one to a crystal that really has none.", "A U can give moments to a compound with one d electron that really has none, as it does the metal SrVO₃, and VO₂, whose ions really pair."], "caution": "Some of these results are doubtful; see the notes after them.", "values": {"formation_energy_eV_per_atom": -1.969, "energy_above_hull_meV_per_atom": 0, "band_gap_eV": 2.45, "gap_is_direct": false, "least_direct_gap_eV": 2.46, "density_g_per_cm3": 2.74, "volume_Å3_per_atom": 9.88, "magnetic_order": "antiferromagnetic", "kind_of_order_is_decided_in_this_method": false, "net_moment_μB_per_formula_unit": 0.0, "dimensions_of_bonding": 3, "is_polar": false, "nearest_neighbours_Å": {"H–O": 0.98, "P–O": 1.5, "V–O": 1.61}, "neighbours": {"V": "6 O (1 at 1.61, 4 at 1.98 and 1 at 2.31 Å) [VO₆ octahedron, uneven bonds, angles 80 to 100°]", "H": "1 O at 0.98 Å, facing 1 O at 1.94 Å (O–H···O 145°)", "P": "4 O (2 at 1.50 and 2 at 1.58 Å)", "O1": "2 V at 1.61 and 2.31 Å (180° apart)", "O2": "1 P at 1.50 Å and 1 V at 1.98 Å (P–O–V 136°)", "O3": "1 H at 0.98 Å and 1 P at 1.58 Å"}, "shortest_distances_of_other_pairs_Å": {"V–V": 3.92}, "lowest_mixture_of_other_formulas": [{"formula": "H3PO4", "space_group": "P2_1/c", "share_of_atoms": 0.5, "formation_energy_eV_per_atom": -1.684, "structure_is_from": "the Materials Project"}, {"formula": "V(PO4)(OH)", "space_group": "P-1", "share_of_atoms": 0.5, "formation_energy_eV_per_atom": -2.243, "structure_is_from": "OQMD"}], "energy_above_that_mixture_meV_per_atom": -6}, "measured": ["Measured at an unlisted temperature: a = 8.953 Å and c = 7.965 Å (Doklady Akademii Nauk SSSR 244, 1411, 1979; COD 1530296). The relaxed volume is 1.0% smaller. In the measured cell, the relaxed fractional coordinates put every atom but H within 0.05 Å of its measured place, and every H within 0.26 Å. A measured place of H is often rough, above all where it was found with X-rays, which hardly see H and put it too near the atom that it is bonded to.", "Measured: volume 10.01 Å³/atom (293 K, diffraction).", "Measured: volume 9.98 Å³/atom (diffraction)."], "structure": {"origin_choice": 2, "cell": {"a": 8.98, "c": 7.837}, "sites": [["V", "4c", 0.25, 0.25, 0.1984], ["H", "16g", 0.0779, 0.7125, 0.0554], ["P", "8f", 0.5402, 0.4598, 0.25], ["O", "4c", 0.25, 0.25, 0.4931], ["O", "16g", 0.0732, 0.1238, 0.7423], ["O", "16g", 0.1141, 0.6138, 0.0874]], "relaxed_in": "r²SCAN+U (U = 1 eV on V)", "before_relaxation": {"source": "a measured one from the Crystallography Open Database", "space_group": "P4/ncc", "origin_choice": 2, "cell": {"a": 8.953, "c": 7.965}, "sites": [["V", "4c", 0.25, 0.25, 0.1965], ["H", "16g", 0.1056, 0.712, 0.0634], ["P", "8f", 0.5414, 0.4586, 0.25], ["O", "4c", 0.25, 0.25, 0.4956], ["O", "16g", 0.0741, 0.1227, 0.7422], ["O", "16g", 0.1139, 0.6166, 0.0916]]}}, "notes_on_the_results": {"notes": ["DFT reaches this structure both by itself and after a learned potential has taken the relaxation's first steps. No distortion of lower symmetry was looked for, except any that an order of spins or orbitals brings, so the crystal may be unstable against one.", "The lowest orders that were compared lie within 1 meV per magnetic atom of each other, so in this method the crystal would order only below about 10 K, if at all, unless other pairs of spins couple more strongly.", "Through its 6 O, V shares corners with 2 V (V–O–V 180°) and 4 P. Through its 4 O, P shares corners with 2 V.", "The strongest bonds, judged by their lengths, form a three-dimensional network, which would be layers without the V–O bonds of 2.31 Å or more.", "The relaxed crystal is itself among the listed phases, one from the Materials Project, and the Materials Project or the COD lists a sample in its space group.", "The magnetic order is undecided, since the lowest states are too close to rank with confidence.", "Occupations of the d shells' natural orbitals, out of 1 for each spin, with U = 1 eV on V: V, majority 0.99, 0.36, 0.29 × 2, 0.22 and minority 0.31, 0.22 × 3, 0.06.", "The electrons with a U may settle in several states, and this is the lowest that a search found in this cell.", "The band gap is indirect, from M to X. The least direct gap lies at X."]}, "run_times": {"relaxation_and_ground_state": ["The learned potential PET-OMat, first guess at the structure, which DFT may not use (64 atoms): 9 s on 4 vCPUs (Intel Xeon).", "r²SCAN+U single point, 11 runs: from 11 s (64 atoms, 3×3×3 k-mesh, light settings) to 98 s (64 atoms, 72 k-points, spin-polarised) on 4 vCPUs, summing to 8.2 min.", "r²SCAN+U single point, 4 runs (64 atoms, 3×3×3 k-mesh, spin-polarised): from 11 s to 21 s (light settings) on 16 vCPUs, summing to 57 s.", "r²SCAN+U single point, 2 runs (spin-polarised): 4 s (64 atoms, 72 k-points) and 4 s (128 atoms, 8 k-points, light settings) on one H100 GPU.", "r²SCAN+U search for the lowest filling of the orbitals, 3 runs (64 atoms, 4 k-points, spin-polarised, light settings): 24 to 67 s each on 4 vCPUs, summing to 2.3 min.", "r²SCAN+U relaxation (64 atoms, 3×3×3 k-mesh, spin-polarised, 8 steps): 6 s on one H100 GPU.", "r²SCAN+U relaxation (64 atoms, 3×3×3 k-mesh, spin-polarised, 8 steps): 83 s on 4 vCPUs (AMD EPYC).", "r²SCAN+U single point with band energies (64 atoms, 72 k-points, bands at 28 k-points, spin-polarised): 5 s on one H100 GPU.", "r²SCAN+U single point with band energies (64 atoms, 72 k-points, bands at 15 k-points, spin-polarised): 1.9 min on 4 vCPUs (AMD EPYC 9R45).", "Together these used 71 vCPU-minutes and 19 s of an H100."]}}